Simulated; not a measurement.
{"formula": "Nb3Ru3Ge2Si", "space_group": "P31m", "property": "Mössbauer parameters", "of": {"nucleus": "99Ru"}, "method": {"name": "r²SCAN", "program": "dft", "known_error": "In our tests its isomer shifts missed 11 measured ones by 0.06 mm/s on average, of a range of 1.9."}, "notes": ["The parameters are for atoms at rest. Velocities are for the γ ray of 89.4 keV. The coupling is eQVzz, for the excited level's tabulated quadrupole moment Q of +231 mb (Stone, IAEA, INDC(NDS)-0833, 2021).", "The isomer shift is against Ru metal, from the density at the nucleus by a straight line that is fitted to the measured shifts of 11 sites. Four of those are complex ions, which we calculated in salts of our own choice. We haven't compared this nucleus's calculated couplings with measured ones."], "values": {"sites": {"Ru": {"isomer_shift_mm_per_s": -0.25, "quadrupole_coupling_mm_per_s": -0.21, "Vzz_1e21_V_per_m2": -2.77, "asymmetry": 0.19, "Vzz_axis": "at 19° to its shortest bond (to Si)"}}}, "structure": {"cell": {"a": 6.494, "c": 3.737}, "sites": [["Nb", "3c", 0.4137, 0, 0], ["Ru", "3c", 0.7579, 0, 0.4468], ["Ge", "2b", "1/3", "2/3", 0.5026], ["Si", "1a", 0, 0, 0.9448]], "relaxed_in": "r²SCAN", "starting_structure": "a guess, made by putting other elements into another crystal's structure, and relaxing or resizing it with learned potentials"}, "ground_state": {"method": "r²SCAN", "program": "dft", "energy_above_hull_meV_per_atom": 0, "magnetic_order": "none"}, "notes_on_the_results": {"notes": ["By Löwdin's projections, Ru's d orbitals hold 7.38 electrons, and dxy + dx²−y² − (dxz + dyz)/2 − dz² is −0.16, with z along the axis of Vzz. These counts move charge from anions to cations, so they compare only between sites with like neighbours, and to about 0.03 electron. A positive imbalance makes Vzz more positive, but uneven p orbitals, which aren't counted, often outweigh it."]}, "run_times": {"this_property": ["r²SCAN single point with electric field gradients, 2 runs (9 atoms): 17 s (1,700 k-points) and 31 s (3,718 k-points) on 16 vCPUs (AMD EPYC).", "r²SCAN single point (9 atoms, 832 k-points): 37 s on 4 vCPUs (AMD EPYC).", "Together these used 15 vCPU-minutes."]}}